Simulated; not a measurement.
{"formula": "Cu3(AsO4)2", "space_group": "P2_1/c", "property": "refractive index and optical absorption", "method": {"name": "r²SCAN by independent particles, moved to HSE06's gap, without excitons, local fields, phonons or spin–orbit coupling", "program": "dft", "known_error": "We have no test on magnets, and in our tests on 54 other crystals with direct gaps over 1.2 eV, it missed the refractive index measured below the gap by 3% on average."}, "notes": ["The onsets share the error of HSE06's gap. In our tests on nine magnetic oxides of copper, HSE06's gap was always wider than the measured one, by 1.4 eV on average.", "The remaining notes are on the crystal's structure and ground state.", "A real form can lie above another if it is made at high pressure or temperature. DFT can also misrank two forms, as r²SCAN puts rutile above anatase, and hcp Co above bcc.", "r²SCAN can choose the wrong magnetic order, or give one to a crystal that really has none."], "caution": "Some of these results are doubtful; see the notes after them.", "structure": {"cell": {"a": 6.303, "b": 8.654, "c": 11.357, "beta": 92.48}, "sites": [["Cu", "4e", 0.0921, 0.1906, 0.0684], ["Cu", "4e", 0.2416, 0.6609, 0.6326], ["Cu", "4e", 0.3825, 0.0271, 0.6221], ["As", "4e", 0.1037, 0.063, 0.3485], ["As", "4e", 0.4163, 0.6168, 0.3685], ["O", "4e", 0.0416, 0.2451, 0.3949], ["O", "4e", 0.0854, 0.0667, 0.6187], ["O", "4e", 0.1297, 0.0524, 0.2007], ["O", "4e", 0.2039, 0.6361, 0.4551], ["O", "4e", 0.3291, 0.5023, 0.9161], ["O", "4e", 0.3436, 0.657, 0.2247], ["O", "4e", 0.3931, 0.2437, 0.0824], ["O", "4e", 0.484, 0.0701, 0.8688]], "relaxed_in": "r²SCAN", "starting_structure": "a measured one from the Crystallography Open Database"}, "values": {"refractive_index_at_long_wavelengths": 1.91, "electronic_permittivity": 3.67, "refractive_index_at_589_nm": 1.97, "refractive_index_at_589_nm_by_polarisation": {"at 12° from c": 1.93, "along b": 1.95, "at 15° from a": 2.03}, "birefringence_at_long_wavelengths": 0.084, "birefringence_at_589_nm": 0.094, "abbe_number": 21, "onset_of_direct_absorption_at_1_per_μm_eV": 3.72, "onset_above_band_gap_eV": 0.12, "onset_of_direct_absorption_at_10_per_μm_eV": 4.0, "direct_absorption_at_589_nm_per_μm": 0, "efficiency_of_an_ideal_solar_cell_0.5_μm_thick_by_direct_absorption_percent": 0.7}, "measured": ["Measured on Cu3(AsO4)2 (lammerite, P21/c): refractive index 1.9 (at 589 nm)."], "ground_state": {"method": "r²SCAN", "program": "dft", "energy_above_hull_meV_per_atom": 6, "magnetic_order": "antiferromagnetic"}, "notes_on_the_results": {"notes": ["Every transition is moved up by 2.53 eV, which makes the least direct gap 3.61 eV, as in HSE06. That is also its band gap, to within 0.02 eV.", "The transition across r²SCAN's least direct gap is weak: its Kane energy 2|p|²/m is 0.02 eV, as a mean over polarisations. The first transition at that point whose mean Kane energy is 1 eV or more lies 2.96 eV higher.", "Some polarisation reaches 1 per μm at 3.61 eV, and at 3.86 eV all of them do, a spread of 0.25 eV. The first polarisation lies perpendicular to the ab plane and the last at 22° from a, 69° apart.", "Up to 11 eV, the mean ε₂, smoothed by 0.1 eV, has peaks of 2.5 at 4.5 eV, 1.9 at 6.7 eV and 2.7 at 8.0 eV.", "The shift exceeds the gap that it corrects, so the strength of the absorption near the edge is uncertain. Where that absorption is strong, the index is uncertain too, even at long wavelengths. In a magnet one shift for all transitions is crude, and those within an ion's own shell, which colour many such crystals, are missing.", "The remaining notes are on the crystal's structure and ground state.", "The crystal lies 6 meV per atom above another structure of this formula, one from the Materials Project in space group P-1.", "Without a U, the gap in r²SCAN of a compound with moments on an open d shell can be several times too narrow."]}, "run_times": {"this_property": ["HSE06 single point with band energies (104 atoms, 4 k-points, bands at 1 k-point, spin-polarised): 2.2 min on 32 vCPUs (AMD EPYC).", "r²SCAN single point with independent-particle optics (104 atoms, 30 k-points, 818 bands, k·p interpolation between the k-points, spin-polarised): 9.5 min on 16 vCPUs (AMD EPYC).", "r²SCAN single point with independent-particle optics (104 atoms, 30 k-points, 1 k-point for the optics, 127 empty bands, spin-polarised): 5.8 min on 16 vCPUs (AMD EPYC).", "Together these used 5.2 vCPU-hours."]}}